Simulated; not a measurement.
{"series": "Interstitial N at the 30° Shockley partial in diamond-cubic elements", "what_changes": "the host", "about": "These values are gathered from the members' own records, and the series may have further members that aren't given here. A pair of members is compared in the methods that have both. The methods disagree on it if two put it in opposite orders, each by more than any stated margin, and it's otherwise too close to tell if one is within that margin. Signs are counted likewise. A percentage is null where the mean size is within the margin. Agreement between methods doesn't show that they're right.", "quantities": [{"quantity": "the binding energy at the best place found, with the Fermi level at mid-gap unless a note says otherwise, in eV (positive for attraction)", "methods_and_checks": ["Plane-wave PAW DFT, on periodic arrays of dislocations 1 to 4 nm apart. r²SCAN relaxed the structures, and the other methods are single points. This kind of calculation missed its small check against measurements. In Si, r²SCAN binds neutral O 44% and neutral B 90% more strongly than measured, and neutral Au 53% more weakly, though measurements average over sites. A weaker check of sites, mostly against images of nitride alloys, passed with 9 of 10: in eight cases in GaN, AlN and diamond (four from one experiment) r²SCAN puts the solute on the observed side of the core, as its size alone would, and in GaN it picks the dislocation that gathers more Al, but not the one that gathers more Mg. Binding energies in other hosts, and the charge levels, are unchecked."], "members": [{"member": "diamond", "r²SCAN": 4.34, "HSE06": 4.37, "dielectric-dependent r²SCAN hybrid": 4.43}, {"member": "Si", "r²SCAN": 1.43, "HSE06": 1.44, "dielectric-dependent r²SCAN hybrid": 1.48}, {"member": "Ge", "note": "Its charge is −1 at the core and −1 in the perfect crystal. Its record lists doubts.", "r²SCAN": 1.59, "HSE06": 1.65, "dielectric-dependent r²SCAN hybrid": 1.61}], "agreement": {"margin": 0.03, "all methods": {"on_each_member's_sign": {"agree": 3, "disagree": 0}, "on_each_pair's_order": {"agree": 3, "disagree": 0}}, "HSE06 against r²SCAN": {"on_each_member's_sign": {"agree": 3, "disagree": 0}, "on_each_pair's_order": {"agree": 3, "disagree": 0}, "mean_difference": 0.0333, "mean_absolute_difference_as_percent_of_the_mean_size": 1.4, "mean_absolute_difference_in_changes_between_members_as_percent_of_their_mean_size": 1.7}, "dielectric-dependent r²SCAN hybrid against r²SCAN": {"on_each_member's_sign": {"agree": 3, "disagree": 0}, "on_each_pair's_order": {"agree": 3, "disagree": 0}, "mean_difference": 0.0533, "mean_absolute_difference_as_percent_of_the_mean_size": 2.2, "mean_absolute_difference_in_changes_between_members_as_percent_of_their_mean_size": 2.4}}}]}